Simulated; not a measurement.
{"formula": "Ca2PdZn2P3", "space_group": "P6_3/mmc", "property": "Bader charges", "method": {"name": "r²SCAN, with Bader's analysis of the density", "program": "our DFT code", "known_error": "In our tests on over 100 crystals, our DFT code's and VASP's mean charges of an element differed by 0.01 e in the median, and by about 0.3 e at most, in perchlorates, where our DFT code's match a calculation with all the electrons."}, "notes": ["Sites are numbered by element in the order of the structure's list, and are given only where an element's atoms differ by 0.05 e or more.", "A Bader charge is not an oxidation state: in a salt it's usually smaller, and in an alloy it also counts how the atoms share the space.", "Our own script averages the atoms' charges, and gives any maximum of the density on a bond between two like atoms of a non-metal or metalloid to those atoms.", "Electrons between the atoms, as in an electride, count as an atom's unless the density has a maximum there."], "structure": {"cell": {"a": 4.04, "c": 21.95}, "sites": [["Ca", "4e", 0, 0, 0.1551], ["Pd", "2c", "1/3", "2/3", 0.25], ["Zn", "4f", "1/3", "2/3", 0.5413], ["P", "2d", "1/3", "2/3", 0.75], ["P", "4f", "1/3", "2/3", 0.073]], "relaxed_in": "r²SCAN", "starting_structure": "a calculated one, made by putting other elements into a structure from the Materials Project or the Crystallography Open Database and relaxing it with the learned potential PET-OMat"}, "values": {"mean_charges_e": {"Ca": 1.45, "Pd": -0.57, "Zn": 0.63, "P": -1.2}, "charges_of_unlike_sites_e": {"P1": -0.88, "P2": -1.36}, "mean_basin_volumes_Å3": {"Ca": 13.5, "Pd": 21.6, "Zn": 14.2, "P": 26.1}}, "ground_state": {"method": "r²SCAN", "program": "our DFT code", "energy_above_hull_meV_per_atom": 12, "magnetic_order": "none"}, "run_times": {"this_property": ["Our DFT code, r²SCAN single point with Bader charges (16 atoms, 432 k-points): 35 s on 4 vCPUs (AMD EPYC)."]}}